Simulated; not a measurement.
{"formula": "Y2CrO6", "space_group": "I-42m", "property": "electronic permittivity and Born charges", "method": {"name": "HSE06 perturbation theory, with the ions held, on the structure from r²SCAN", "program": "dft", "known_error": "In our tests of HSE06 on 19 crystals without moments, the electronic permittivity was typically 2% from the measured one, and at worst 35% too low."}, "notes": ["The indices and the reflectance, at normal incidence, hold well below the gap and above the vibrations, and the polarisability is by Clausius and Mossotti's relation. A single permittivity is a mean over directions, and the single index and the reflectance follow from the mean electronic permittivity. The principal indices are listed lowest first, and the birefringence is their spread.", "Tensors have x along a and y in the plane of a and b, and a Born tensor is that of the atom at its site's listed position, with a row for each direction of the field. An element's sites are numbered in the structure's order.", "The structure's stability wasn't tested in HSE06.", "The remaining notes are on the crystal's structure and ground state.", "In a chromate or an alkali metal's vanadate, the gap in r²SCAN can be too wide, as four were by 15 to 23% in our tests."], "caution": "The crystal's structure or ground state is in some doubt; see the notes after the results.", "values": {"electronic_permittivity": 3.81, "refractive_index": 1.95, "principal_refractive_indices": [1.935, 1.962, 1.962], "birefringence": 0.027, "reflectance_below_the_gap": 0.104, "electronic_polarisability_Å3_per_formula_unit": 14.1, "electronic_permittivity_tensor": [[3.85, 0, 0], [0, 3.85, 0], [0, 0, 3.74]], "born_charges_e": [{"site": "Y", "mean": 4.13, "tensor": [[4.17, -0.66, 0], [-0.66, 4.17, 0], [0, 0, 4.05]]}, {"site": "Cr", "mean": 3.71, "tensor": [[3.82, 0, 0], [0, 3.82, 0], [0, 0, 3.5]]}, {"site": "O1", "mean": -2.5, "tensor": [[-2.72, 0, 0], [0, -2.72, 0], [0, 0, -2.05]]}, {"site": "O2", "mean": -1.74, "tensor": [[-1.68, -1.02, -1.3], [-1.02, -1.68, -1.3], [-1.08, -1.08, -1.87]]}]}, "structure": {"cell": {"a": 4.058, "c": 14.784}, "sites": [["Y", "4e", 0, 0, 0.3192], ["Cr", "2a", 0, 0, 0], ["O", "4d", 0, 0.5, 0.25], ["O", "8i", 0.2285, 0.2285, 0.0661]], "relaxed_in": "r²SCAN", "starting_structure": "a calculated one, made by putting other elements into a structure from the Materials Project or the Crystallography Open Database and relaxing it with the learned potential PET-OMat"}, "ground_state": {"method": "r²SCAN", "program": "dft", "energy_above_hull_meV_per_atom": 8, "magnetic_order": "none"}, "notes_on_the_results": {"notes": ["The remaining notes are on the crystal's structure and ground state.", "The crystal lies 8 meV per atom above another structure of this formula, one built by analogy with a form of La₂CrO₆, in space group C2/c."]}, "run_times": {"this_property": ["HSE06 single point (9 atoms, 36 k-points): 7 s on 16 vCPUs (AMD EPYC).", "HSE06 DFPT permittivity and Born charges with their ground state (9 atoms, 36 k-points, further k-points of its own for the field's response): 42 s on 16 vCPUs (Intel Xeon).", "Together these used 13 vCPU-minutes."]}}